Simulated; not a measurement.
{"series": "Wurtzites with 8 B on cation sites, in a cell of 48 formula units, as a film at +1% strain", "what_changes": "the host", "about": "These values are gathered from the members' own records, and the series may have further members that aren't given here. A pair of members is compared in the methods that have both. The methods disagree on it if two put it in opposite orders, each by more than any stated margin, and it's otherwise too close to tell if one is within that margin. Signs are counted likewise. A percentage is null where the mean size is within the margin. Agreement between methods doesn't show that they're right.", "quantities": [{"quantity": "the wurtzite phase's gap, in eV", "methods_and_checks": ["DFT, from structures that the learned potential PET-MAD proposed. Each semilocal functional has its own relaxations, and any other method is a single point on those of r²SCAN+rVV10. A film is a bulk cell, strained from its own composition's stress-free wurtzite phase. The gap counts a defect's level. The nearest checks against measurements follow. The HSE06 gap, against AlScN, AlBN, AlYN and ZnMgO films: 12% off on 13 values (mark 10%); the changes are 39% off; 7 of 8 go the right way. This missed our marks."], "members": [{"member": "AlN", "r²SCAN+rVV10": 4.82, "r²SCAN": 4.83, "PBEsol": 4.06, "LDA": 4.31, "HSE06": 5.59}, {"member": "GaN", "r²SCAN+rVV10": 2.76, "r²SCAN": 2.53, "PBEsol": 2.29, "LDA": 2.53, "HSE06": 3.66}, {"member": "Al0.67Sc0.33N", "r²SCAN+rVV10": 2.35, "r²SCAN": 2.32, "PBEsol": 2.04, "LDA": 2.01, "HSE06": 3.2}], "agreement": {"margin": 0.03, "all methods": {"on_each_member's_sign": {"agree": 3, "disagree": 0}, "on_each_pair's_order": {"agree": 3, "disagree": 0}}, "r²SCAN against r²SCAN+rVV10": {"on_each_member's_sign": {"agree": 3, "disagree": 0}, "on_each_pair's_order": {"agree": 3, "disagree": 0}, "mean_difference": -0.0833, "mean_absolute_difference_as_percent_of_the_mean_size": 2.7, "mean_absolute_difference_in_changes_between_members_as_percent_of_their_mean_size": 9.7}, "PBEsol against r²SCAN+rVV10": {"on_each_member's_sign": {"agree": 3, "disagree": 0}, "on_each_pair's_order": {"agree": 3, "disagree": 0}, "mean_difference": -0.513, "mean_absolute_difference_as_percent_of_the_mean_size": 15.5, "mean_absolute_difference_in_changes_between_members_as_percent_of_their_mean_size": 18.2}, "LDA against r²SCAN+rVV10": {"on_each_member's_sign": {"agree": 3, "disagree": 0}, "on_each_pair's_order": {"agree": 3, "disagree": 0}, "mean_difference": -0.36, "mean_absolute_difference_as_percent_of_the_mean_size": 10.9, "mean_absolute_difference_in_changes_between_members_as_percent_of_their_mean_size": 11.3}, "HSE06 against r²SCAN+rVV10": {"on_each_member's_sign": {"agree": 3, "disagree": 0}, "on_each_pair's_order": {"agree": 3, "disagree": 0}, "mean_difference": 0.84, "mean_absolute_difference_as_percent_of_the_mean_size": 25.4, "mean_absolute_difference_in_changes_between_members_as_percent_of_their_mean_size": 5.3}}}, {"quantity": "the barrier to uniform reversal by the layered hexagonal structure, in meV per formula unit", "methods_and_checks": ["DFT, from structures that the learned potential PET-MAD proposed. Each semilocal functional has its own relaxations, and any other method is a single point on those of r²SCAN+rVV10. A film is a bulk cell, strained from its own composition's stress-free wurtzite phase. A barrier is its top over the starting state, so it leaves out the larger climb from any lower structure on the way. Barriers have no measured values. The nearest checks against measurements follow, for r²SCAN+rVV10. The steepest slope of a uniform reversal's energy against its polarisation, in stress-free cells, against alloy films' coercive fields: 4.0 times as large on 9 values (mark 50%). This missed our marks. In clamped AlScN it's 6 times. Films switch by nuclei and moving walls. That slope's relative changes, against those of coercive fields: the changes are 39% off; 12 of 14 go the right way. This met our marks."], "members": [{"member": "AlN", "r²SCAN+rVV10": 326.9, "r²SCAN": 324.2, "PBEsol": 312.5, "LDA": 324.6, "HSE06": 324.5}, {"member": "GaN", "r²SCAN+rVV10": 394.3, "r²SCAN": 379.7, "PBEsol": 389.4, "LDA": 413.9, "HSE06": 383.7}, {"member": "Al0.67Sc0.33N", "r²SCAN+rVV10": 220.9, "r²SCAN": 229.1, "PBEsol": 181.5, "LDA": 178.7, "HSE06": 227.2}], "agreement": {"margin": 2.0, "all methods": {"on_each_member's_sign": {"agree": 3, "disagree": 0}, "on_each_pair's_order": {"agree": 3, "disagree": 0}}, "r²SCAN against r²SCAN+rVV10": {"on_each_member's_sign": {"agree": 3, "disagree": 0}, "on_each_pair's_order": {"agree": 3, "disagree": 0}, "mean_difference": -3.03, "mean_absolute_difference_as_percent_of_the_mean_size": 2.7, "mean_absolute_difference_in_changes_between_members_as_percent_of_their_mean_size": 13.1}, "PBEsol against r²SCAN+rVV10": {"on_each_member's_sign": {"agree": 3, "disagree": 0}, "on_each_pair's_order": {"agree": 3, "disagree": 0}, "mean_difference": -19.6, "mean_absolute_difference_as_percent_of_the_mean_size": 6.2, "mean_absolute_difference_in_changes_between_members_as_percent_of_their_mean_size": 19.9}, "LDA against r²SCAN+rVV10": {"on_each_member's_sign": {"agree": 3, "disagree": 0}, "on_each_pair's_order": {"agree": 3, "disagree": 0}, "mean_difference": -8.3, "mean_absolute_difference_as_percent_of_the_mean_size": 6.8, "mean_absolute_difference_in_changes_between_members_as_percent_of_their_mean_size": 35.6}, "HSE06 against r²SCAN+rVV10": {"on_each_member's_sign": {"agree": 3, "disagree": 0}, "on_each_pair's_order": {"agree": 3, "disagree": 0}, "mean_difference": -2.23, "mean_absolute_difference_as_percent_of_the_mean_size": 2.0, "mean_absolute_difference_in_changes_between_members_as_percent_of_their_mean_size": 9.7}}}, {"quantity": "the barrier on the lowest free path found, in meV per formula unit", "methods_and_checks": ["DFT, from structures that the learned potential PET-MAD proposed. Each semilocal functional has its own relaxations, and any other method is a single point on those of r²SCAN+rVV10. A film is a bulk cell, strained from its own composition's stress-free wurtzite phase. A barrier is its top over the starting state, so it leaves out the larger climb from any lower structure on the way. On a free path the rows of atoms needn't reverse in step, so its barrier depends on the cell's size. The main method is r²SCAN+rVV10. The other methods have only the saddle that is highest in the main one. Barriers have no measured values. The nearest checks against measurements follow, for r²SCAN+rVV10. The steepest slope of a uniform reversal's energy against its polarisation, in stress-free cells, against alloy films' coercive fields: 4.0 times as large on 9 values (mark 50%). This missed our marks. In clamped AlScN it's 6 times. Films switch by nuclei and moving walls. That slope's relative changes, against those of coercive fields: the changes are 39% off; 12 of 14 go the right way. This met our marks."], "members": [{"member": "AlN", "r²SCAN+rVV10": 77.4, "r²SCAN": 72.9, "PBEsol": 77.2, "LDA": 81.6, "HSE06": 73.9}, {"member": "GaN", "r²SCAN+rVV10": 103.1, "r²SCAN": 98.3, "PBEsol": 96.7, "LDA": 103.9, "HSE06": 94.3}, {"member": "Al0.67Sc0.33N", "note": "Its own record lists a doubt. The structure found as the free path's top lies no higher than an end of its path in PBEsol (47.1 meV per formula unit) and LDA (45.0 meV per formula unit), so it's no top there, and isn't given as a barrier.", "r²SCAN+rVV10": 75.0, "r²SCAN": 75.7, "HSE06": 78.1}], "agreement": {"margin": 2.0, "all methods": {"on_each_member's_sign": {"agree": 3, "disagree": 0}, "on_each_pair's_order": {"agree": 2, "disagree": 1}}, "r²SCAN against r²SCAN+rVV10": {"on_each_member's_sign": {"agree": 3, "disagree": 0}, "on_each_pair's_order": {"agree": 2, "disagree": 1}, "mean_difference": -2.87, "mean_absolute_difference_as_percent_of_the_mean_size": 3.9, "mean_absolute_difference_in_changes_between_members_as_percent_of_their_mean_size": 19.6}, "HSE06 against r²SCAN+rVV10": {"on_each_member's_sign": {"agree": 3, "disagree": 0}, "on_each_pair's_order": {"agree": 2, "disagree": 1}, "mean_difference": -3.07, "mean_absolute_difference_as_percent_of_the_mean_size": 6.0, "mean_absolute_difference_in_changes_between_members_as_percent_of_their_mean_size": 42.3}, "PBEsol against r²SCAN+rVV10": {"on_each_member's_sign": {"agree": 2, "disagree": 0}, "on_each_pair's_order": {"agree": 1, "disagree": 0}, "mean_difference": -3.3, "mean_absolute_difference_as_percent_of_the_mean_size": 3.7, "mean_absolute_difference_in_changes_between_members_as_percent_of_their_mean_size": 24.1}, "LDA against r²SCAN+rVV10": {"on_each_member's_sign": {"agree": 2, "disagree": 0}, "on_each_pair's_order": {"agree": 1, "disagree": 0}, "mean_difference": 2.5, "mean_absolute_difference_as_percent_of_the_mean_size": 2.8, "mean_absolute_difference_in_changes_between_members_as_percent_of_their_mean_size": 13.2}}}, {"quantity": "the polarisation that reverses by the layered hexagonal structure, in μC/cm²", "methods_and_checks": ["DFT, from structures that the learned potential PET-MAD proposed. Each semilocal functional has its own relaxations, and any other method is a single point on those of r²SCAN+rVV10. A film is a bulk cell, strained from its own composition's stress-free wurtzite phase. The nearest checks against measurements follow, for r²SCAN+rVV10. The polarisation, against the remanent one of AlScN, AlBN, AlYN, AlGdN, GaScN and ZnMgO films: 7% off on 15 values (mark 10%); the changes are 37% off; 6 of 6 go the right way. This met our marks."], "members": [{"member": "AlN", "r²SCAN+rVV10": 138.8, "r²SCAN": 138.6, "PBEsol": 137.4, "LDA": 139.6}, {"member": "GaN", "r²SCAN+rVV10": 139.9, "r²SCAN": 138.3, "PBEsol": 139.6, "LDA": 141.9}, {"member": "Al0.67Sc0.33N", "r²SCAN+rVV10": 94.1, "r²SCAN": 95.3, "PBEsol": 91.3, "LDA": 90.4}], "agreement": {"margin": 0.3, "all methods": {"on_each_member's_sign": {"agree": 3, "disagree": 0}, "on_each_pair's_order": {"agree": 2, "disagree": 0, "too_close_to_tell": 1}}, "r²SCAN against r²SCAN+rVV10": {"on_each_member's_sign": {"agree": 3, "disagree": 0}, "on_each_pair's_order": {"agree": 2, "disagree": 0, "too_close_to_tell": 1}, "mean_difference": -0.2, "mean_absolute_difference_as_percent_of_the_mean_size": 0.8, "mean_absolute_difference_in_changes_between_members_as_percent_of_their_mean_size": 6.1}, "PBEsol against r²SCAN+rVV10": {"on_each_member's_sign": {"agree": 3, "disagree": 0}, "on_each_pair's_order": {"agree": 3, "disagree": 0}, "mean_difference": -1.5, "mean_absolute_difference_as_percent_of_the_mean_size": 1.2, "mean_absolute_difference_in_changes_between_members_as_percent_of_their_mean_size": 5.5}, "LDA against r²SCAN+rVV10": {"on_each_member's_sign": {"agree": 3, "disagree": 0}, "on_each_pair's_order": {"agree": 3, "disagree": 0}, "mean_difference": -0.3, "mean_absolute_difference_as_percent_of_the_mean_size": 1.7, "mean_absolute_difference_in_changes_between_members_as_percent_of_their_mean_size": 12.4}}}]}